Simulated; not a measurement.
{"material": "amorphous Nd₂O₃ on 4H-SiC", "family": "amorphous insulators on GaN and silicon carbide", "design": {"channel": "4H-SiC", "host": "Nd", "guest": null, "share": 0.5, "nitrogen": 0}, "what": "one cell of amorphous Nd₂O₃", "formula": "Nd38O57", "method": "Quenched from the melt with the learned potential PET-MAD, which also gave the vibrations, and relaxed with its cell in r²SCAN (our DFT code). The gap with vibrations is from one snapshot, so its difference from the gap at rest is noisy. A gap is at Γ. It passes over one filled level for every 20 anions, and up to as many empty ones that are spread over fewer than ten atoms. The optical permittivity is from r²SCAN in VASP.", "check_against_measurements": {"summary": "Barriers for holes were compared with 18 photoemission values from three groups, mostly of simple oxides on GaN. A change of insulator within one group's values was 0.63 eV off, against 1.03 eV for predicting no change, but among the metal oxides alone it was hardly better than predicting no change. Barriers for electrons failed the same check (1.6 eV off, no better than no change), and oxynitrides, the interface's own dipole and the other properties are unchecked.", "properties": {"barrier for holes": {"bar": "missed, with an error in a change of 0.63 eV, where 0.5 was allowed and predicting no change gives 1.03", "least_change_taken_as_resolved": "0.65 eV"}}, "failed": {"barrier for electrons": "an error in a change of 1.63 eV, against a bar of 0.50 and 1.60 for predicting no change"}}, "known_limit": "Against 12 measured cases on GaN and SiC, ten of this method's conduction edges were within about 0.8 eV, as often high as low. MgO's was about 3 eV too low, and that of an oxide of Al and Ti 1.5 eV too high. So a change in the barrier for electrons between insulators was no better than predicting none. Where our DFT code holds a lanthanide's 4f shell in the core, it uses pslibrary's PAW files with an added f projector. That projector was set by agreement with VASP, so a repeat in VASP isn't wholly independent.", "caveats": ["The learned potential treated Nd as La. DFT has Nd with its 4f shell in the core, so the edges leave out any 4f levels.", "By our own rule, a cell is partly crystallised if its cations' strongest Bragg peak is over half a perfect crystal's. Glassy ones have 0.15 to 0.4 of it, and some lie between.", "The hybrid's gaps of these glasses can miss those of real films by about 2 eV either way. Silica's is 9.9 eV against a measured 8.9 (Afanas'ev and Stesmans, 2000), and MgO's barriers on GaN are 2.3 eV for holes and 0.1 for electrons, against a measured 1.2 and 2.8 (Supardan and colleagues, 2019)."], "quench_ps": 13.8, "partly_crystallised": false, "density_g_cm3": 6.69, "optical_permittivity_zz": 4.173, "gap_ev": {"r2scan": 3.736, "hse06": 4.666, "dielectric_dependent_pbe0": 5.31, "dielectric_dependent_pbe0_with_vibrations": 4.872}, "cations": {"Nd": {"anions_around": 6.132, "median_bond_angstrom": 2.405}}, "largest_force_left_ev_angstrom": 0.053, "structure_from_learned_potential": {"lattice_angstrom": [[11.798, 0.0, 0.0], [0.0, 11.798, 0.0], [0.0, 0.0, 11.798]], "sites_fractional": [["O", 0.4604, 0.7621, 0.5029], ["Nd", 0.5411, 0.5545, 0.6093], ["O", 0.4723, 0.4041, 0.497], ["O", 0.9442, 0.0948, 0.6044], ["Nd", 0.7537, 0.4442, 0.7896], ["O", 0.6365, 0.1652, 0.7895], ["O", 0.7438, 0.6612, 0.4578], ["O", 0.8811, 0.8601, 0.1556], ["O", 0.2573, 0.5136, 0.4581], ["O", 0.4497, 0.9705, 0.6641], ["O", 0.9125, 0.8589, 0.4941], ["O", 0.5497, 0.4212, 0.7578], ["O", 0.0012, 0.6876, 0.9677], ["Nd", 0.8144, 0.074, 0.753], ["Nd", 0.035, 0.9964, 0.1956], ["Nd", 0.8302, 0.0511, 0.4408], ["O", 0.8545, 0.1002, 0.2086], ["Nd", 0.5906, 0.2499, 0.5994], ["O", 0.7495, 0.2422, 0.4163], ["O", 0.1112, 0.4866, 0.9447], ["Nd", 0.0779, 0.3042, 0.8741], ["Nd", 0.9473, 0.5191, 0.0591], ["Nd", 0.5861, 0.7261, 0.3372], ["Nd", 0.0926, 0.5201, 0.3621], ["O", 0.8938, 0.2775, 0.7853], ["Nd", 0.5861, 0.2629, 0.2998], ["O", 0.2255, 0.9245, 0.7446], ["O", 0.7598, 0.3596, 0.2], ["O", 0.7215, 0.8603, 0.8096], ["O", 0.2846, 0.884, 0.1361], ["Nd", 0.0719, 0.9106, 0.6004], ["Nd", 0.489, 0.2779, 0.8828], ["O", 0.4933, 0.578, 0.003], ["Nd", 0.415, 0.0579, 0.1379], ["O", 0.7089, 0.9022, 0.3523], ["O", 0.6385, 0.7249, 0.1463], ["Nd", 0.2912, 0.0969, 0.6597], ["Nd", 0.4363, 0.7663, 0.0768], ["O", 0.3984, 0.6845, 0.261], ["O", 0.0321, 0.116, 0.3644], ["O", 0.4023, 0.0857, 0.9372], ["O", 0.1619, 0.1421, 0.8161], ["Nd", 0.9988, 0.2861, 0.5965], ["Nd", 0.3343, 0.5387, 0.9], ["O", 0.2669, 0.7116, 0.9555], ["O", 0.2111, 0.1256, 0.1648], ["Nd", 0.6473, 0.5047, 0.1078], ["Nd", 0.5484, 0.9802, 0.838], ["Nd", 0.389, 0.4921, 0.3202], ["O", 0.2564, 0.9886, 0.4748], ["O", 0.9527, 0.4016, 0.4455], ["Nd", 0.6358, 0.7079, 0.9002], ["O", 0.1935, 0.535, 0.1894], ["Nd", 0.9007, 0.8546, 0.94], ["Nd", 0.5331, 0.9693, 0.4839], ["O", 0.5457, 0.925, 0.0364], ["Nd", 0.3472, 0.7816, 0.6805], ["O", 0.4646, 0.9245, 0.2899], ["Nd", 0.2971, 0.4014, 0.6146], ["Nd", 0.81, 0.7494, 0.6434], ["O", 0.4091, 0.2441, 0.6943], ["O", 0.3103, 0.348, 0.9467], ["Nd", 0.0746, 0.6163, 0.7719], ["O", 0.0923, 0.8104, 0.2878], ["Nd", 0.2142, 0.3381, 0.1207], ["Nd", 0.7031, 0.9532, 0.1577], ["Nd", 0.1444, 0.726, 0.0988], ["Nd", 0.2937, 0.8342, 0.3471], ["Nd", 0.2256, 0.1699, 0.3697], ["O", 0.6588, 0.3521, 0.9694], ["O", 0.4964, 0.1539, 0.4394], ["O", 0.9814, 0.3107, 0.0686], ["O", 0.6701, 0.631, 0.7305], ["Nd", 0.7792, 0.2167, 0.0398], ["O", 0.8058, 0.039, 0.9598], ["O", 0.6959, 0.0481, 0.5846], ["Nd", 0.769, 0.4685, 0.4143], ["O", 0.1266, 0.3336, 0.2994], ["O", 0.149, 0.7316, 0.6249], ["O", 0.7084, 0.4209, 0.5921], ["O", 0.1126, 0.4166, 0.7079], ["Nd", 0.22, 0.9906, 0.9246], ["O", 0.7766, 0.5631, 0.9654], ["O", 0.6053, 0.1407, 0.1498], ["O", 0.3572, 0.576, 0.7076], ["O", 0.5921, 0.5126, 0.3065], ["Nd", 0.8864, 0.7616, 0.3248], ["O", 0.4692, 0.79, 0.8441], ["O", 0.1898, 0.2413, 0.5496], ["Nd", 0.9333, 0.2726, 0.2761], ["O", 0.0669, 0.9219, 0.0163], ["O", 0.949, 0.8682, 0.7474], ["O", 0.9004, 0.5906, 0.7151], ["O", 0.3859, 0.3079, 0.2311], ["O", 0.9233, 0.5746, 0.2541]]}, "structure_after_r2scan": {"lattice_angstrom": [[11.774, 0.259, -0.09], [0.259, 11.723, 0.713], [-0.09, 0.713, 11.547]], "sites_fractional": [["O", 0.4332, 0.7717, 0.5436], ["Nd", 0.5151, 0.5872, 0.6183], ["O", 0.4712, 0.4462, 0.5082], ["O", 0.921, 0.1135, 0.5942], ["Nd", 0.7772, 0.4636, 0.7474], ["O", 0.6132, 0.1446, 0.7805], ["O", 0.7558, 0.6532, 0.379], ["O", 0.8158, 0.8482, 0.1733], ["O", 0.2619, 0.566, 0.4348], ["O", 0.4438, 0.9615, 0.692], ["O", 0.9145, 0.8593, 0.4828], ["O", 0.5745, 0.4247, 0.771], ["O", 0.9928, 0.6941, 0.9586], ["Nd", 0.7984, 0.0584, 0.7381], ["Nd", 0.0637, 0.0021, 0.209], ["Nd", 0.8182, 0.0429, 0.4323], ["O", 0.878, 0.1077, 0.1767], ["Nd", 0.5662, 0.2823, 0.6138], ["O", 0.7507, 0.2289, 0.3698], ["O", 0.1329, 0.4981, 0.9505], ["Nd", 0.1095, 0.3239, 0.8745], ["Nd", 0.9484, 0.5143, 0.0543], ["Nd", 0.6331, 0.7659, 0.2522], ["Nd", 0.1066, 0.4962, 0.3483], ["O", 0.9107, 0.2975, 0.798], ["Nd", 0.5529, 0.2252, 0.3114], ["O", 0.205, 0.9378, 0.7629], ["O", 0.8266, 0.4271, 0.1968], ["O", 0.7229, 0.8523, 0.8359], ["O", 0.2854, 0.8658, 0.0954], ["Nd", 0.0701, 0.9416, 0.5976], ["Nd", 0.4965, 0.2565, 0.9006], ["O", 0.4567, 0.5246, 0.0596], ["Nd", 0.3919, 0.0186, 0.1471], ["O", 0.6564, 0.9677, 0.3329], ["O", 0.6382, 0.6641, 0.0942], ["Nd", 0.3036, 0.1151, 0.6803], ["Nd", 0.4292, 0.7319, 0.0609], ["O", 0.4433, 0.7003, 0.276], ["O", 0.0356, 0.0905, 0.3767], ["O", 0.3891, 0.0699, 0.9204], ["O", 0.1434, 0.1619, 0.7913], ["Nd", 0.0051, 0.2836, 0.6079], ["Nd", 0.3306, 0.5225, 0.9111], ["O", 0.2613, 0.7051, 0.9288], ["O", 0.2118, 0.1214, 0.1669], ["Nd", 0.6492, 0.4559, 0.0964], ["Nd", 0.5444, 0.963, 0.8586], ["Nd", 0.4073, 0.5007, 0.3065], ["O", 0.2406, 0.014, 0.5321], ["O", 0.9516, 0.3952, 0.4362], ["Nd", 0.6598, 0.6802, 0.8904], ["O", 0.2336, 0.5334, 0.1874], ["Nd", 0.8859, 0.8595, 0.9661], ["Nd", 0.5128, 0.9592, 0.503], ["O", 0.5518, 0.9024, 0.0827], ["Nd", 0.3301, 0.7954, 0.7221], ["O", 0.3809, 0.9593, 0.3415], ["Nd", 0.2839, 0.4286, 0.6056], ["Nd", 0.8104, 0.7867, 0.6462], ["O", 0.396, 0.2822, 0.711], ["O", 0.3095, 0.3238, 0.9485], ["Nd", 0.0776, 0.6351, 0.7752], ["O", 0.1128, 0.8141, 0.2898], ["Nd", 0.233, 0.341, 0.1321], ["Nd", 0.6998, 0.0316, 0.1363], ["Nd", 0.1424, 0.72, 0.0922], ["Nd", 0.2976, 0.7799, 0.3907], ["Nd", 0.2348, 0.159, 0.3846], ["O", 0.6694, 0.288, 0.0069], ["O", 0.4785, 0.1566, 0.4899], ["O", 0.007, 0.3122, 0.0572], ["O", 0.6733, 0.6499, 0.6956], ["Nd", 0.8466, 0.229, 0.9821], ["O", 0.7997, 0.0476, 0.9474], ["O", 0.7077, 0.975, 0.589], ["Nd", 0.7601, 0.449, 0.3936], ["O", 0.1179, 0.3225, 0.2877], ["O", 0.1552, 0.7589, 0.6278], ["O", 0.7341, 0.3813, 0.584], ["O", 0.1132, 0.4435, 0.7043], ["Nd", 0.1979, 0.0017, 0.9287], ["O", 0.7839, 0.5132, 0.9445], ["O", 0.533, 0.1468, 0.142], ["O", 0.3486, 0.5799, 0.7177], ["O", 0.591, 0.4193, 0.2872], ["Nd", 0.9185, 0.7521, 0.3237], ["O", 0.4852, 0.7666, 0.8691], ["O", 0.1946, 0.2704, 0.5406], ["Nd", 0.9368, 0.264, 0.2707], ["O", 0.0506, 0.9211, 0.0335], ["O", 0.9306, 0.8951, 0.7518], ["O", 0.9049, 0.6135, 0.7095], ["O", 0.3648, 0.3045, 0.2805], ["O", 0.9995, 0.6149, 0.2149]]}, "run_times": ["r²SCAN and HSE06 on the channel's crystal in our DFT code (8 atoms): 8 s on 16 vCPUs (Intel Xeon).", "melt, quench and vibrations of the glass with PET-MAD, 6 runs (95 atoms): 1,860 to 2,078 s each on 4 vCPUs (AMD EPYC).", "r²SCAN relaxation of the glass in our DFT code, 6 runs (95 atoms): 143 to 691 s each on 16 vCPUs (AMD EPYC, Intel Xeon).", "levels of the glass in our DFT code, once with HSE06 and twice with dielectric-dependent PBE0, 6 runs (95 atoms): 255 to 420 s each on 16 vCPUs (AMD EPYC, Intel Xeon).", "melt and quench of the insulator on the channel with PET-MAD, 10 runs (265 atoms): 585 to 1,486 s each on 16 vCPUs (AMD EPYC).", "r²SCAN relaxation of the stack in our DFT code, 10 runs (361 atoms): 249 to 399 s each on 16 vCPUs (AMD EPYC, Intel Xeon)."]}